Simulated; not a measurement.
{"formula": "Ba2AgSb3", "space_group": "Fmmm", "property": "relaxed structure and formation energy", "method": {"name": "r²SCAN+rVV10", "program": "dft"}, "notes": ["The values with spin–orbit coupling rest on a further run, with no atom moved. All the others leave it out.", "The hull is built from a list of measured and predicted phases of these elements, in the same method. Most of those were relaxed by a learned potential and then loosely by DFT, which in a few left the potential's cell as it was.", "In our tests the cohesive energies of 22 transition metals missed by 0.4 eV per atom on average, and a compound carries its elements' errors in proportion.", "The states at the Fermi level are averaged over about 0.1 eV.", "A label such as Ba1 counts that element's sites, in the structure's order.", "The formation energy is relative to bcc Ba, fcc Ag and rhombohedral Sb.", "Our list of phases has no other structure of this formula, so none was compared."], "values": {"formation_energy_eV_per_atom": -0.82, "energy_above_hull_meV_per_atom": 94, "cohesive_energy_eV_per_atom": 3.49, "band_gap_eV": 0.0, "states_at_fermi_level_per_eV_per_atom": 0.3, "unenhanced_sommerfeld_coefficient_mJ_per_K2_per_mol_of_atoms": 0.7, "density_g_per_cm3": 6.07, "volume_Å3_per_atom": 34.08, "magnetic_order": "none", "formation_energy_with_spin_orbit_eV_per_atom": -0.822, "band_gap_with_spin_orbit_eV": 0.0, "states_at_fermi_level_with_spin_orbit_per_eV_per_atom": 0.3, "dimensions_of_bonding": 3, "is_polar": false, "nearest_neighbours_Å": {"Ag–Sb": 2.69, "Ba–Sb": 3.47}, "neighbours": {"Ba1": "8 Sb (4 at 3.57 and 4 at 3.85 Å) and 4 Ag at 3.76 Å", "Ba2": "10 Sb (2 at 3.47, 4 at 3.69 and 4 at 4.01 Å) and 2 Ag at 3.77 Å", "Ag": "3 Sb (1 at 2.69 and 2 at 2.70 Å) and 6 Ba (4 at 3.76 and 2 at 3.77 Å)", "Sb1": "1 Ag at 2.69 Å, 2 Sb at 3.14 Å and 6 Ba (2 at 3.47 and 4 at 3.85 Å)", "Sb2": "1 Ag at 2.70 Å, 2 Sb at 2.87 and 3.14 Å and 6 Ba (2 at 3.57, 2 at 3.69 and 2 at 4.01 Å)"}, "lowest_mixture_of_other_formulas": [{"formula": "BaSb2", "space_group": "P2_1/m", "share_of_atoms": 0.5, "formation_energy_eV_per_atom": -0.903, "structure_is_from": "the Materials Project"}, {"formula": "BaAgSb", "space_group": "P6_3/mmc", "share_of_atoms": 0.5, "formation_energy_eV_per_atom": -0.925, "structure_is_from": "the Materials Project"}], "energy_above_that_mixture_meV_per_atom": 94}, "structure": {"cell": {"a": 9.654, "b": 10.48, "c": 16.171}, "sites": [["Ba", "8f", 0.25, 0.25, 0.25], ["Ba", "8g", 0.2414, 0, 0], ["Ag", "8i", 0, 0, 0.325], ["Sb", "8i", 0, 0, 0.159], ["Sb", "16m", 0, 0.2203, 0.4114]], "relaxed_in": "r²SCAN+rVV10", "before_relaxation": {"source": "a guess, made by putting other elements into a known structure and scaling its cell", "space_group": "Fmmm", "cell": {"a": 10.161, "b": 10.279, "c": 16.239}, "sites": [["Ba", "8f", 0.25, 0.25, 0.25], ["Ba", "8g", 0.2271, 0, 0], ["Ag", "8i", 0, 0, 0.3307], ["Sb", "8i", 0, 0, 0.1732], ["Sb", "16m", 0, 0.2123, 0.4156]]}}, "notes_on_the_results": {"notes": ["DFT reaches this structure both by itself and after a learned potential has taken the relaxation's first steps. No distortion of lower symmetry was looked for, except any that an order of spins or orbitals brings, so the crystal may be unstable against one.", "No moments survive from a start with parallel spins.", "Its electrons could fill whole bands, but these overlap the next by at least 0.89 eV."], "on_the_method": {"known_error": "On compounds with a large volume per atom in our tests, it missed measured formation enthalpies by 0.06 eV per atom and volumes by 1.7% on average. Its competing phases and elements may have used any of our builds. Put on one zero, their energies agreed within 0.13 meV per atom in nine of ten, but about one magnetic run in fifty ended in another state."}}, "run_times": {"relaxation_and_ground_state": ["The learned potential PET-MAD, first guess at the structure, which DFT may not use (12 atoms): 14 s on 4 vCPUs (AMD EPYC).", "r²SCAN+rVV10 single point, 3 runs (12 atoms): from 13 s to 27 s (both of those: 32 k-points, spin-polarised) on 4 vCPUs (AMD EPYC), summing to 54 s.", "r²SCAN+rVV10 single point, 2 runs (12 atoms): 7 s (200 k-points) and 7 s (75 k-points, spin-polarised, light settings) on 16 vCPUs (AMD EPYC).", "r²SCAN+rVV10 relaxation, 2 runs (12 atoms): 7 s (32 k-points, 6 steps) and 9 s (96 k-points, 7 steps) on 16 vCPUs (AMD EPYC).", "r²SCAN+rVV10 single point with band energies, 3 runs (12 atoms, 128 k-points): from 7 s (bands at 33 k-points) to 14 s (bands at 45 k-points) on 16 vCPUs (AMD EPYC), summing to 33 s.", "r²SCAN+rVV10 single point with density of states (12 atoms, 45 k-points, 360-point k-mesh for the density of states): 11 s on 16 vCPUs (AMD EPYC).", "r²SCAN+rVV10+SOC single point with density of states (12 atoms, 45 k-points, 360-point k-mesh for the density of states): 46 s on 16 vCPUs (AMD EPYC).", "Together these used 37 vCPU-minutes."]}}